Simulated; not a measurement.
{"formula": "ZnS", "space_group": "P6_3mc", "property": "point defect", "of": {"defect": "interstitial Zn"}, "method": {"name": "DD-RSH-CAM supercell at one k-point, with the atoms held where r²SCAN left them after a search in PBEsol, and corrected for its size", "program": "VASP 6.6.1, with our DFT code for the band gap and the permittivities, and pydefect 0.10.1 for the correction", "known_error": "This sort of defect wasn't checked systematically, but donors' levels deeper than 0.1 eV were 0.4 eV from measured ones on average, and anion vacancies' 0.2 eV."}, "notes": ["Charges from +2 to 0 were calculated, in a supercell of 180 atoms whose images lie 11.4 Å apart. There, at one mean-value k-point, away from Γ, VASP relaxed nine defect structures with PBEsol, and then, with r²SCAN, the best at each charge that the defect held. A relaxation stops, often at its first step in the second functional, once it is predicted to gain under 4 meV more in the first or 8 meV in the second, and that gain is counted. One that runs out of steps may have up to 50 meV left. The size correction (after Kumagai and Oba) uses a static permittivity of 8.5 to 8.6 by axis.", "The exact exchange is cut off at 9.4 Å, the radius of a sphere of the supercell's volume, but the nearest images lie only 11.4 Å apart. A bond's or an ion's electrons spread over an Å or two, so they partly exchange with their own copies, which lowers the valence band, and can put a level in DD-RSH-CAM too high in the gap by perhaps 0.2 eV.", "Only its likeliest places were calculated, so a lower one may have been missed.", "The remaining notes are on the crystal's structure and ground state.", "The gap in r²SCAN is typically 20 to 30% too narrow, by our tests."], "caution": "Some of these results are doubtful; see the notes after them.", "values": {"stable_charges": null, "transition_levels": null}, "structure": {"cell": {"a": 3.811, "c": 31.137}, "sites": [["Zn", "2a", 0, 0, 0], ["Zn", "2a", 0, 0, 0.2002], ["Zn", "2b", "1/3", "2/3", 0.1001], ["Zn", "2b", "1/3", "2/3", 0.4001], ["Zn", "2b", "1/3", "2/3", 0.8001], ["S", "2a", 0, 0, 0.0749], ["S", "2a", 0, 0, 0.2751], ["S", "2b", "1/3", "2/3", 0.1752], ["S", "2b", "1/3", "2/3", 0.475], ["S", "2b", "1/3", "2/3", 0.8751]], "relaxed_in": "r²SCAN", "starting_structure": "a measured one from the Crystallography Open Database"}, "ground_state": {"method": "r²SCAN", "program": "our DFT code", "energy_above_hull_meV_per_atom": 0, "magnetic_order": "none"}, "notes_on_the_results": {"notes": ["VASP then ran DD-RSH-CAM on three of the defect's structures and on the perfect cell, with the atoms held. Those are the states that were stable in r²SCAN or might become so, and the hybrid hasn't tested any other charge. The valence-band top is the perfect cell's highest level, moved by r²SCAN's step from its k-point to the true top, and the gap of 4.1 eV is DD-RSH-CAM's by our DFT code. DD-RSH-CAM's share of exact exchange falls from 100% at short range to 18% at long range, which is the inverse of the crystal's electronic permittivity, and is half way between at 0.4 Å.", "Its levels in DD-RSH-CAM aren't settled, since the exact exchange reaches too far for a supercell of this shape.", "Counting from the valence-band top, the study from r²SCAN's energies, in HSE06's gap of 3.4 eV, has (+2/+1) at 2.24 eV; (+1/0) at 2.38 eV. That puts (+2/+1) 1.14 eV and (+1/0) 1.00 eV below HSE06's conduction-band bottom.", "These further numbers aren't settled. By DD-RSH-CAM's own states, at +2, +1 and 0, (+2/+1) lies 1.19 eV below the conduction-band bottom, and (+1/0) lies 1.01 eV below the conduction-band bottom.", "Another form of this crystal is 1 meV per atom lower, so this one may be unstable to a distortion that this supercell can't hold."]}, "run_times": {"this_property": ["Our DFT code, r²SCAN DFPT permittivity and Born charges with their ground state (20 atoms, 49 k-points, further k-points of its own for the field's response): 33 s on 16 vCPUs (AMD EPYC).", "Our DFT code, RPA@r²SCAN dielectric matrix at one q-point with its ground state (20 atoms, 4 k-points, 1,633 empty bands, 150 eV screening cutoff): 81 s on 16 vCPUs (Intel Xeon).", "Our DFT code, DD-RSH-CAM single point (20 atoms, 36 k-points): 80 s on 16 vCPUs (AMD EPYC).", "Our DFT code, r²SCAN single point (20 atoms, 36 k-points): 9 s on 4 vCPUs (AMD EPYC).", "Our DFT code, HSE06 single point (20 atoms, 36 k-points): 36 s on 16 vCPUs (AMD EPYC).", "Our DFT code, r²SCAN single point with band energies (20 atoms, 64 k-points, bands at 4 k-points): 15 s on 4 vCPUs (AMD EPYC).", "Our DFT code, r²SCAN DFPT Γ-point phonons, permittivity and Born charges with their ground state (20 atoms, 49 k-points, further k-points of its own for the field's response): 92 s on 16 vCPUs (AMD EPYC).", "pydefect, finite-size charge corrections, 10 runs: 2 to 5 s each on 4 vCPUs, summing to 33 s.", "Its runs, timed or not, include those on the perfect crystal, and the semilocal search for the defect's structures."]}}